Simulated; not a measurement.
{"formula": "Bi2W3O10(TeO3)2", "space_group": "C2/c", "property": "band gap under pressure", "method": {"name": "r²SCAN, from cells of slightly less and more volume with the shape and atoms relaxed, at 0 K", "program": "dft", "known_error": "In our tests of r²SCAN on nine mostly stiff crystals without moments, the gap's dE/d ln V was on average 1.0 eV from the measured one and its dE/dP 7 meV per GPa, though a soft crystal's error per GPa can be many times that."}, "notes": ["The slopes leave out spin–orbit coupling, which can change them.", "The remaining notes are on the crystal's structure and ground state.", "With spin–orbit coupling a gap in r²SCAN is usually too narrow, so it needn't be nearer the real one than the gap without."], "caution": "Some of these results are doubtful; see the notes after them.", "values": {"gap_slope_with_pressure_meV_per_GPa": null, "gap_slope_with_log_volume_eV": null, "least_direct_gap_slope_with_log_volume_eV": 1.66, "hydrostatic_bulk_modulus_GPa": 55.3}, "structure": {"cell": {"a": 21.457, "b": 5.57, "c": 12.953, "beta": 124.2}, "sites": [["Bi", "8f", 0.2227, 0.1726, 0.3443], ["W", "4e", 0, 0.3605, 0.25], ["W", "8f", 0.1276, 0.145, 0.9646], ["Te", "8f", 0.0936, 0.303, 0.6555], ["O", "8f", 0.0436, 0.343, 0.8763], ["O", "8f", 0.0476, 0.1548, 0.3753], ["O", "8f", 0.0848, 0.4173, 0.2391], ["O", "8f", 0.1202, 0.111, 0.794], ["O", "8f", 0.1256, 0.0644, 0.0971], ["O", "8f", 0.1964, 0.3722, 0.0295], ["O", "8f", 0.1925, 0.3943, 0.7183], ["O", "8f", 0.1953, 0.1145, 0.4909]], "relaxed_in": "r²SCAN", "starting_structure": "a calculated one from the Materials Project"}, "ground_state": {"method": "r²SCAN", "program": "dft", "energy_above_hull_meV_per_atom": 0, "band_gap_eV": 3.38, "band_gap_with_spin_orbit_eV": 3.16, "magnetic_order": "none"}, "notes_on_the_results": {"notes": ["With 2% less and more volume (steps of 0.02 in ln V), and the shape and atoms relaxed, the pressure changes by +1.21 and −1.00 GPa, which is a bulk modulus of 55.3 GPa. Each 1% of volume changes a by 0.44%, b by 0.21% and c by 0.45%, and the angles too.", "The r²SCAN gap changes by −46 meV when squeezed and by +34 meV when stretched. Those make no single slope, as the bottom of the conduction bands moves to another k-point when squeezed. The squeezed side alone gives a dE/d ln V of 2.31 eV and the stretched side 1.71, and neither counts as a result.", "The least direct gap changes by −32 meV when squeezed and by +34 meV when stretched, so its dE/d ln V is 1.66 eV and its dE/dP is −30.0 meV per GPa.", "The remaining notes are on the crystal's structure and ground state.", "The ground state's band edges weren't searched for again with spin–orbit coupling, so its gap with that may be too wide.", "Without spin–orbit coupling, a wide gap in r²SCAN of an oxide of Bi is typically within about 10% of the measured edge of absorption."]}, "run_times": {"this_property": ["r²SCAN relaxation in a fixed cell, 9 runs (46 atoms, 81 k-points): from 48 s (5 steps) to 2.0 min (9 steps) on 16 vCPUs (AMD EPYC), summing to 12 min.", "r²SCAN single point with band energies, 3 runs (46 atoms, 24 k-points): from 17 s to 21 s (both of those: bands at 26 k-points) on 16 vCPUs (AMD EPYC), summing to 57 s.", "Together these used 3.4 vCPU-hours."]}}